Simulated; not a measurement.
{"property": "migration barrier of a dopant or an impurity", "host": "LiTaO3", "host_structure": "rhombohedral", "guest": "Zr", "defect": "interstitial Zr", "charge": 4, "unpaired_electrons": 0, "choice_of_charge": "A rough first look in r²SCAN tried the charges +4, +3 and +2, and set aside +3 and +2, for which it had no lowest form that held its carriers. This one was taken as the only one left. It needn't be the stable one at a given Fermi level.", "definition": "The highest point of the lowest path that was found on which the guest can travel without end in at least one direction, counted from the defect's lowest form (a form is a relaxed local minimum), at a fixed charge and spin. As for diffusion in equilibrium, the path needn't pass through that form, though a guest that starts there has to get out of it first. The guest may take a host atom's site while that atom stays beside it (within 3.3 Å for the lowest form, unless the path has a lower one, and about 4.7 Å on the way, or 0.3 Å more in the larger cell). It leaves out the energy to form the defect, and any trapping at others.", "method": "Plane-wave PAW DFT in our DFT code, on the host's r²SCAN lattice, with the supercell fixed and all atoms free. Forms were relaxed from many starts and joined by climbing-image elastic bands, in r²SCAN at 420 eV, in 80 sites with one mean-value k-point. The search then went on from its low forms and hops in 250 sites with the Γ point. In all it took 178 relaxations and 140 bands in r²SCAN. r²SCAN's barrier is from single points on the deciding structures, at 520 eV with one mean-value k-point. HSE06's adds to each of those the change from r²SCAN to HSE06 in the 80-site cell, where both relaxed the forms and the bands. HSE06 had no search of its own. The barrier has no spin polarisation. Single points at 420 eV, with the searches' k-points, then tested the lowest form and the highest saddle against r²SCAN's triplet and, if that lay under 2.5 eV above, against a start with opposite spins. Warnings about magnetism can come from those. A charged cell has a uniform background, and no correction, which would nearly cancel in a barrier. There is no zero-point, thermal, spin–orbit or added dispersion term.", "known_errors": "Against measured barriers of interstitials, r²SCAN missed 13 in covalent semiconductors, mostly silicon, by 0.11 eV on average (at worst 0.75 too low); 5 of H, Li and He in TiO₂, SnO₂ and In₂O₃ by 0.42 eV on average (at worst 1.15 too low); and 10 loosely measured ones, most in nitrides, by 0.43 eV on average (at worst 1.15 too low). HSE06 did about as well. None was of a halogen or in HfO₂, ZrO₂ or Al₂O₃, and a measured barrier can include trapping or be along a harder direction. The search can miss a lower form or path. A second one, with other random starts and twice the effort, moved 3 of 97 barriers by over 0.1 eV. VASP, on the same structures, came within 0.02 eV of 18 r²SCAN barriers of closed-shell defects in hosts with a gap, on average, and 0.11 at worst.", "doubts": ["Some of these results are doubtful; see the notes after them."], "migration_barrier_eV": {"r2SCAN": 4.24, "HSE06": 4.24}, "r2SCAN_barrier_is_for_travel": "in all three dimensions", "directions": {"about": "These are r²SCAN's as relaxed, and those by extent count from form A. Directions and planes are in the conventional cell, and stand for their equivalents, which together may span more dimensions than one path does. All but the lowest had a lighter search, and so are upper bounds.", "r2SCAN_barriers_by_extent_of_travel_eV": {"in all three dimensions": 4.24}, "if_it_never_rests_on_a_host_site": {"r2SCAN_barrier_eV": 2.87, "from_a_form_whose_r2SCAN_energy_is_eV": 2.1, "which_is": "Zr 0.7 Å from a site of Ta, with a displaced Ta atom 2.9 Å from it. Nearest to the guest are 3 O at 1.95 Å and 3 O at 2.28 Å."}}, "path": {"about": "Structures and energies here are r²SCAN's as relaxed, before the final single points, and energies count from form A. A letter stands for all of a form's copies by symmetry, and a hop may be taken either way. Up to five of the lowest forms are listed, with those on the path. Other atoms than those named may lie well off their sites.", "forms": {"A": {"r2SCAN_energy_eV": 0.0, "is": "Zr on a site of Li, with a displaced Li atom 3.1 Å from it. Nearest to the guest are 6 O at 2.02 to 2.23 Å."}, "B": {"r2SCAN_energy_eV": 0.7, "is": "Zr on a site of Ta, with a displaced Li atom 3.1 Å from it, and a host atom on another element's site. Nearest to the guest are 6 O at 1.94 to 2.33 Å."}, "C": {"r2SCAN_energy_eV": 1.2, "is": "Zr 0.4 Å from a site of Ta, with a displaced Li atom 2.6 Å from it, and a host atom on another element's site. Nearest to the guest are 6 O at 1.96 to 2.30 Å."}, "D": {"r2SCAN_energy_eV": 2.01, "is": "Zr 0.3 Å from a site of Li, with a displaced Li atom 2.3 Å from it. Nearest to the guest are 6 O at 2.06 to 2.07 Å and 1 Li at 2.30 Å."}, "E": {"r2SCAN_energy_eV": 2.1, "is": "Zr 0.7 Å from a site of Ta, with a displaced Ta atom 2.9 Å from it. Nearest to the guest are 3 O at 1.95 Å and 3 O at 2.28 Å."}, "F": {"r2SCAN_energy_eV": 2.11, "is": "Zr between the sites. Nearest to the guest are 6 O at 2.06 to 2.08 Å and 1 Li at 2.34 Å."}, "G": {"r2SCAN_energy_eV": 2.33, "is": "Zr 0.5 Å from a site of Li, with a displaced Li atom 3.0 Å from it. Nearest to the guest are 7 O at 1.94 to 2.35 Å."}, "H": {"r2SCAN_energy_eV": 3.42, "is": "Zr 0.7 Å from a site of Ta, with a displaced Ta atom 2.9 Å from it. Nearest to the guest are 3 O at 1.92 to 1.98 Å and 3 O at 2.22 to 2.37 Å."}}, "hops": [{"hop": 1, "between": ["A", "F"], "largest_moves": "Li by 3.0 Å and Zr by 1.5 Å", "r2SCAN_energies_along_it_eV": [0.0, 0.4, 0.4, 0.63, 1.19, 1.85, 2.18, 2.13, 2.11]}, {"hop": 2, "between": ["A", "G"], "largest_moves": "Ta by 1.8 Å, Li by 1.2 Å and Zr by 0.5 Å", "r2SCAN_energies_along_it_eV": [0.0, 0.49, 1.53, 2.44, 3.22, 2.69, 2.38, 2.34, 2.33]}, {"hop": 3, "between": ["G", "H"], "largest_moves": "Zr by 2.4 Å, Li by 1.3 Å and Li by 1.2 Å", "r2SCAN_energies_along_it_eV": [2.33, 2.35, 2.59, 3.19, 3.76, 4.06, 4.24, 4.12, 3.75, 3.51, 3.42], "is_the_highest": true}, {"hop": 4, "between": ["H", "E"], "largest_moves": "Li by 3.0 Å", "r2SCAN_energies_along_it_eV": [3.42, 3.56, 3.68, 3.52, 3.19, 2.65, 2.24, 2.1]}], "a_sequence_of_hops_that_repeats": [1, 1, 2, 3, 4, 4, 3, 2], "at_the_highest_saddle": "Nearest to the guest are 4 O at 1.89 to 2.11 Å."}, "r2SCAN_as_relaxed_by_sites_in_the_supercell_eV": {"80": 4.67, "250": 4.24, "80, for the larger cell's form and saddle": 4.43}, "structures": {"about": "The cells are the host's r²SCAN ones. The atoms are those within 4.5 Å of the guest, in Å from it, as r²SCAN relaxed them. The saddle needn't lie beside the lowest form.", "space_group": "R3c (161)", "conventional_cell_ang": [[5.137, 0.0, 0.0], [-2.568, 4.449, 0.0], [0.0, 0.0, 13.802]], "supercell_ang": [[0.0, 0.0, -13.802], [0.0, 14.829, 4.601], [12.842, 7.414, -4.601]], "lowest_form": ["Zr 0.00 0.00 0.00", "O -0.92 1.70 0.59", "O -0.94 -1.71 0.55", "O 1.94 -0.05 0.58", "O 0.60 1.37 -1.60", "O -1.49 -0.20 -1.61", "O 0.90 -1.28 -1.59", "Li 0.03 -3.02 -0.77", "Ta 0.01 -0.02 -3.15", "O -3.14 -0.06 0.54", "Ta 0.00 3.11 -0.78", "Ta -2.67 -1.59 -0.78", "O -1.59 0.18 2.79", "Ta 2.73 -1.54 -0.76", "O 1.58 2.77 0.55", "O 1.59 -2.76 0.55", "O 1.00 1.29 2.81", "O 0.68 -1.52 2.84", "Ta -2.68 1.49 1.60", "Ta 2.66 1.59 1.59", "Ta 0.09 -3.10 1.78", "Li -0.01 2.97 2.25", "Li -2.56 -1.51 2.25", "Li 2.63 -1.46 2.26", "Li -2.56 1.47 -2.37", "Li 2.59 1.48 -2.38", "Ta 0.01 0.02 3.85", "O -1.80 -3.01 -1.74", "O -1.63 3.16 -1.75", "O 3.57 -0.17 -1.74", "Li -0.02 -3.03 -2.84", "O -0.98 1.31 -4.01", "O 1.66 0.18 -4.00", "O -0.62 -1.54 -4.04", "O -3.46 -2.78 0.57", "O -0.63 4.40 0.56", "O 4.14 -1.65 0.59"], "highest_saddle": ["Zr 0.00 0.00 0.00", "O 1.24 -1.33 0.51", "O -1.66 0.74 0.70", "O 0.25 0.33 -1.98", "O 0.69 1.97 0.33", "O -1.45 -1.97 0.60", "O 0.29 0.58 2.54", "Ta -0.87 2.27 1.60", "Li -0.73 -1.14 2.63", "O -2.29 -0.84 -1.92", "O 0.13 -2.52 -1.94", "Ta -0.74 -1.13 -2.91", "Li 1.87 -2.48 -0.89", "Li -3.28 0.49 -0.21", "Li -0.70 2.07 -2.57", "O 2.77 -0.92 -1.93", "Li -0.60 -3.63 -0.11", "O 2.55 1.89 -1.91", "O -2.59 1.91 -1.87", "Ta 2.08 -2.63 1.64", "Ta 2.05 0.54 -3.20", "O -1.71 3.49 0.49", "O 0.42 -2.71 2.81", "O 3.92 0.37 0.45", "Ta 1.87 3.42 -0.88", "O -2.65 -1.01 2.83", "O 2.64 -1.10 2.81", "O 0.24 3.64 -1.87", "Ta 1.89 0.48 3.62", "Ta -3.09 -2.38 1.35", "O -2.29 1.98 2.91", "O 1.33 -3.99 0.42", "O 3.60 -2.36 0.44", "O 1.03 -1.03 -4.11", "O 2.91 1.79 2.72", "Li 1.95 -2.55 -2.97", "O -1.49 0.44 -4.09", "O -4.23 -1.13 0.42", "O 0.06 3.43 2.85"]}, "notes_on_the_results": {"doubts": ["The r²SCAN search in the smaller supercell gave a path whose top lies 0.2 eV above this path's highest saddle in that same cell. The larger one's search is lighter, so a still lower path is likelier than usual.", "In r²SCAN the search met a form with two or more host atoms on other elements' sites, 1.7 eV under the path's top. It doesn't follow such forms, and a path through them could be lower."]}, "warnings_in_any_run_including_those_set_aside": {"cutoff_below_recommended": "The cutoff of 420 eV is below the recommended 500 eV.", "changed_orbitals": "An atom's p, d or f electrons moved to other orbitals or atoms between two SCF runs.", "lost_moment": "An atom or the cell lost its initial magnetic moment.", "changed_spin": "The magnetic moment of an atom or the cell changed by 0.1 Bohr magnetons between two SCF runs.", "neb_end_point": "The last end point is at least 0.126 eV higher than another geometry on the same side of the energy maximum, so the barrier from this end point is underestimated.", "neb_electronic_states": "The barrier may be based on energies from two different electronic states.", "barrier_in_doubt": "The path is highest at an end point, so it has no barrier, to the accuracy of force_tolerance."}, "run_times": ["a first look at one charge, with several r²SCAN relaxations side by side, in our DFT code (81 atoms): 334 s on 16 vCPUs (AMD EPYC).", "a stretch of the search, which is many r²SCAN relaxations and elastic bands, in our DFT code, 4 runs (81 to 251 atoms): 2,137 to 6,302 s each on 16 vCPUs (AMD EPYC).", "r²SCAN single point, in our DFT code, 2 runs (81 atoms): 16 to 17 s each on 16 vCPUs (AMD EPYC).", "r²SCAN single point, at the higher cutoff and on the finer mesh, in our DFT code, 2 runs (251 atoms): 52 to 57 s each on 16 vCPUs (AMD EPYC).", "relaxations in r²SCAN and then in HSE06, in our DFT code (81 atoms): 66 s on 16 vCPUs (AMD EPYC).", "elastic bands in r²SCAN and then in HSE06, with their ends' relaxations, in our DFT code (81 atoms): 490 s on 16 vCPUs (AMD EPYC).", "HSE06 single point, in our DFT code (81 atoms): 30 s on 16 vCPUs (AMD EPYC).", "r²SCAN single points that test a closed shell against spin-polarised states, in our DFT code, 3 runs (81 to 251 atoms): 34 to 136 s each on 16 vCPUs (AMD EPYC)."]}